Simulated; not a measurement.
{"formula": "Hf2CoZn", "space_group": "P4/mmm", "property": "electric field gradients and quadrupole couplings", "method": {"name": "r²SCAN", "program": "dft", "known_error": "In our tests on 74 crystals, none a known magnet or with a U, 83 quadrupole couplings lay typically 10% from the measured ones, but small ones can be far off, and in four salts with nearly degenerate d orbitals Fe's Mössbauer splittings were mostly 1.6 to 3 times too large."}, "notes": ["The gradients are for atoms at rest. Vzz is the tensor's principal value of largest size. A coupling is the size of eQVzz/h, for the isotope's tabulated quadrupole moment Q (Stone, IAEA, INDC(NDS)-0833, 2021).", "Spin–orbit coupling is left out, which can move the gradients at and beside Hf. In our tests it moved some heavy elements' by next to nothing, and Bi's in Bi₂Se₃ by over half.", "The remaining notes are on the crystal's structure and ground state.", "r²SCAN puts the magnetic metals Cr, Fe and Co too low in energy beside many of their compounds, so one that has been made can seem unstable, most of all where that element is among its competing phases.", "r²SCAN can give a metal moments that are too large, or that the real one lacks, and can choose the wrong order."], "caution": "Some of these results are doubtful; see the notes after them.", "structure": {"cell": {"a": 4.569, "c": 3.228}, "sites": [["Hf", "2e", 0, 0.5, 0.5], ["Co", "1a", 0, 0, 0], ["Zn", "1c", 0.5, 0.5, 0]], "relaxed_in": "r²SCAN", "starting_structure": "a calculated one from the Alexandria database"}, "values": {"sites": {"Hf": {"Vzz_1e21_V_per_m2": -10.2, "asymmetry": 0.76, "isotope": "177Hf", "quadrupole_coupling_size_MHz": 835, "highest_NQR_line_MHz": 168}, "Co": {"Vzz_1e21_V_per_m2": 1.57, "asymmetry": 0.17, "Vzz_axis": "along c", "isotope": "59Co", "quadrupole_coupling_size_MHz": 15.9, "highest_NQR_line_MHz": 3.4}, "Zn": {"Vzz_1e21_V_per_m2": 0.35, "asymmetry": 0.78, "isotope": "67Zn", "quadrupole_coupling_size_MHz": 1.02, "highest_NQR_line_MHz": 0.279}}}, "ground_state": {"method": "r²SCAN", "program": "dft", "energy_above_hull_meV_per_atom": 56, "magnetic_order": "antiferromagnetic"}, "notes_on_the_results": {"notes": ["By Löwdin's projections, Co's d orbitals hold 7.72 electrons, and dxy + dx²−y² − (dxz + dyz)/2 − dz² is +0.01, with z along the axis of Vzz. These counts move charge from anions to cations, so they compare only between sites with like neighbours, and to about 0.03 electron. A positive imbalance makes Vzz more positive, but uneven p orbitals, which aren't counted, often outweigh it.", "At Hf and Zn, a coarser mesh of k-points may change the gradient by up to a quarter, or by 0.04 × 10²¹ V/m² where it is small.", "The gradients are those of the magnetic state, whose order, uneven filling of the orbitals or slight distortion can give a site a gradient or an asymmetry that the structure's symmetry forbids. Where it makes a site's atoms differ, the largest is given. Vzz runs from −10.2 to −8.6 at Hf. An NQR line leaves out the hyperfine field of that order, which would split it."]}, "run_times": {"this_property": ["r²SCAN single point with electric field gradients, 2 runs (8 atoms, spin-polarised): 88 s (1,300 k-points) and 2.0 min (2,940 k-points) on 16 vCPUs (Intel Xeon).", "r²SCAN single point (8 atoms, 1,584 k-points, spin-polarised): 1.7 min on 16 vCPUs (Intel Xeon).", "Together these used 84 vCPU-minutes."]}}